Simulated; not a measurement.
{"formula": "Mn0.5Zn0.5Ni", "space_group": "Pm-3m", "property": "random alloy", "of": {"alloy": "Mn1-xZnxNi", "x": 0.5}, "method": {"name": "r²SCAN on a special quasirandom cell of 60 atoms, at 0 K and without the entropy of mixing", "program": "The DFT code, and icet 4.0 for the arrangement", "known_error": "We have no test on such alloys, and in our tests on eight alloys of two metals, the mixing energy missed the measured or fitted one by 17 meV per atom on average, and by 48 in Cu–Au."}, "notes": ["The cell's spins were started in the ferromagnetic order that was found for MnNi, but any on Zn as they lie in NiZn. No other start was tried, so a lower state may exist, and a real alloy's spins may be disordered. The mixing energy is taken from each end member's own lowest state, which for NiZn is ferromagnetic.", "In our tests on metals, r²SCAN made strong magnets' moments 14% too large on average, and gave moments to many that have no magnetic order, which can also shift a mixing energy.", "The distances are means over each shared site's 8 nearest atoms."], "structure": {"cell": {"a": 2.881}, "sites": [[{"Mn": 0.5, "Zn": 0.5}, "1a", 0, 0, 0], ["Ni", "1b", 0.5, 0.5, 0.5]], "relaxed_in": "r²SCAN", "starting_structure": "one between the relaxed MnNi and NiZn, both begun in the structure of MnNi, which is a calculated one from the Materials Project"}, "values": {"mixing_energy_meV_per_atom": 7.9, "interaction_parameter_eV_per_shared_site": 0.063, "formation_energy_eV_per_atom": -0.259, "net_spin_moment_μB_per_atom": 1.25, "mean_sizes_of_spin_moments_in_atomic_spheres_μB": {"Mn": 3.67, "Ni": 0.71}, "density_g_per_cm3": 8.25, "volume_Å3_per_atom": 11.96, "volume_above_vegards_law_percent": -0.5, "mean_nearest_neighbour_distances_Å": {"Mn–Ni": 2.5, "Zn–Ni": 2.49}}, "ground_state": {"method": "r²SCAN", "program": "dft", "energy_above_hull_meV_per_atom": 21}, "notes_on_the_results": {"notes": ["Among measured and predicted phases the hull is of MnNi2Zn (Fm-3m), and lies 13 meV per atom below the end members in this structure, from which the mixing energy is taken.", "The mixing energy takes the end members on the cell's own k-points, and would be 7.8 meV per atom with them on their usual meshes. In our tests on small cells of metals, the k-points left errors of up to 4 meV per atom in the mixing energy.", "The structure is the supercell's average, in MnNi's symmetry, and the atoms lie up to 0.05 Å from its sites. A learned potential took the relaxation's first steps, and DFT finished it.", "The formation energy is relative to antiferromagnetic δ-Mn (lower in r²SCAN than its usual form), hcp Zn and ferromagnetic fcc Ni.", "The crystal lies 21 meV per atom above another structure of this formula, one from the Materials Project in space group Fm-3m. That structure has a formation energy of −0.280 eV per atom and 11.9 Å³ per atom, and is listed with 4 atoms in its primitive cell. On its own mesh of k-points, that structure's gap is zero in r²SCAN."]}, "run_times": {"this_property": ["r²SCAN single point, 7 runs (spin-polarised): from 2 s (2 atoms, 500 k-points) to 26 s (8 atoms, 864 k-points, light settings) on 4 vCPUs, summing to 78 s.", "r²SCAN relaxation, 7 runs (spin-polarised): from 8 s (4 atoms, 768 k-points, 2 steps) to 39 s (4 atoms, 4,212 k-points, 5 steps) on 4 vCPUs, summing to 2.3 min.", "r²SCAN single point (2 atoms, 3,456 k-points, spin-polarised, light settings): 7 s on 4 vCPUs (Intel Xeon 6975P-C).", "r²SCAN single point with band energies, 3 runs (2 atoms, 8,788 k-points, spin-polarised): from 8 s (bands at 4 k-points) to 33 s (bands at 288 k-points) on 4 vCPUs, summing to 54 s.", "The learned potential PET-OMat, first guess at the structure, which DFT may not use (2 atoms): 9 s on 4 vCPUs (Intel Xeon).", "r²SCAN single point, 6 runs: from 6 s (2 atoms, 500 k-points, spin-polarised) to 14 s (4 atoms, 1,728 k-points, spin-polarised, light settings) on 4 vCPUs (Intel Xeon), summing to 56 s.", "r²SCAN single point, 3 runs (spin-polarised): from 15 s (2 atoms, 4,320 k-points) to 12 min (60 atoms, 144 k-points) on 16 vCPUs, summing to 13 min.", "r²SCAN relaxation, 3 runs (2 atoms): from 11 s (3,456 k-points, spin-polarised, 5 steps) to 24 s (9,826 k-points, spin-polarised, 4 steps) on 4 vCPUs (Intel Xeon), summing to 49 s.", "r²SCAN relaxation (60 atoms, 60 k-points, spin-polarised, 4 steps): 4.3 min on 16 vCPUs (AMD EPYC).", "r²SCAN single point with band energies (2 atoms, 9,826 k-points, bands at 288 k-points, spin-polarised): 11 s on 4 vCPUs (Intel Xeon).", "The learned potential PET-OMat, relaxations of the shaken end members, with the choice of their supercell (60 atoms): 16 s on 4 vCPUs (Intel Xeon).", "icet and the learned potential PET-OMat, search for a special quasirandom structure, and its relaxation to start DFT from (60 atoms): 33 s on 4 vCPUs (Intel Xeon).", "r²SCAN relaxation, unconverged (60 atoms, 60 k-points, spin-polarised, 6 steps): 22 min on 16 vCPUs (Intel Xeon).", "Together these used 11 vCPU-hours.", "Its runs, timed or not, include those on its pure end members."]}}